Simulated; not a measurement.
{"formula": "Sr2InIO6", "space_group": "C2/m", "property": "effective masses", "method": {"name": "r²SCAN without spin–orbit coupling or phonons, as the bare bands' conductivity masses, averaged over each edge's carriers at 300 K", "program": "The DFT code and BoltzTraP2 26.3.1", "known_error": "In our tests against HSE06 with spin–orbit coupling, r²SCAN's mean masses were 8% off for the electrons of 12 semiconductors and 13% off for the holes of nine, which were mostly too light."}, "notes": ["A carrier's mass is the harmonic mean over directions.", "The distance to the next band is the least at one k-point, among the states within 0.1 eV of the edge.", "Spin–orbit coupling on its heavy atoms can change the masses markedly.", "Coordinates of k are in the reciprocal axes of the conventional cell.", "The remaining notes are on the crystal's structure and ground state.", "The gap of an oxide of Zn, Cd, In or tetravalent Sn in r²SCAN is often half the real one."], "values": {"electron_mass_mₑ": 0.4, "electron_masses_by_direction_mₑ": {"at 6° from c": 0.37, "along b": 0.41, "at 6° from the normal to the bc plane": 0.44}, "electron_density_of_states_mass_mₑ": 0.44, "effective_density_of_conduction_states_at_300_K_per_cm3": 7.2e+18, "conduction_bottom_at": "zone-boundary point k = (1, 0, −0.5)", "distance_to_the_next_conduction_band_eV": 2.06, "hole_mass_mₑ": 0.91, "hole_masses_by_direction_mₑ": {"along b": 0.58, "at 3° from c": 0.72, "at 3° from the normal to the bc plane": 6.2}, "hole_density_of_states_mass_mₑ": 3.3, "effective_density_of_valence_states_at_300_K_per_cm3": 1.5e+20, "valence_top_at": "zone-boundary point k = (0.5, 0.5, −0.5)", "distance_to_the_next_valence_band_eV": 2.02}, "structure": {"cell": {"a": 10.136, "b": 5.853, "c": 5.903, "beta": 125.43}, "sites": [["Sr", "4i", 0.2498, 0, 0.7363], ["In", "2a", 0, 0, 0], ["I", "2d", 0, 0.5, 0.5], ["O", "4i", 0.2553, 0, 0.1637], ["O", "8j", 0.0519, 0.2534, 0.3068]], "relaxed_in": "r²SCAN", "starting_structure": "a calculated one, made by putting other elements into a structure from the Materials Project or the Crystallography Open Database and relaxing it with the learned potential PET-OMat"}, "ground_state": {"method": "r²SCAN", "program": "dft", "energy_above_hull_meV_per_atom": 176, "magnetic_order": "none"}, "run_times": {"this_property": ["r²SCAN single point with band energies (10 atoms, 4×4×4 k-mesh, bands at 100 k-points): 10 s on 4 vCPUs (Intel Xeon).", "r²SCAN single point with band energies, 4 runs (10 atoms, 4×4×4 k-mesh): from 10 s (bands at 271 k-points) to 14 s (bands at 263 k-points) on 16 vCPUs (Intel Xeon), summing to 44 s.", "BoltzTraP2, band interpolation and Boltzmann transport (10 atoms, 2 bands, 594 irreducible k-points): 11 s on 4 vCPUs (AMD EPYC).", "Together these used 13 vCPU-minutes."]}}